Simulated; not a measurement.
{"formula": "Pd(NO3)2·2H2O", "space_group": "P2_1/c", "property": "refractive index and optical absorption", "method": {"name": "r²SCAN+rVV10 by independent particles, moved to HSE06's gap, without excitons, local fields, phonons or spin–orbit coupling", "program": "dft", "known_error": "In our tests on three crystals of molecules or rare-gas atoms the refractive index was 6 to 9% too high, partly because their relaxed cells are denser than the measured ones."}, "notes": ["If this gap lies between the filled and the empty d levels of Pd, excitations within that shell can absorb light far below it.", "The onsets rest on HSE06's gap, which is too narrow in such crystals, and leave out excitons, which lower a real edge and so take back much of that error, or reverse it. In our two tests, that gap lay 0.3 and 0.4 eV above the measured edge of absorption.", "Coordinates of k are in the reciprocal axes of the conventional cell.", "The remaining notes are on the crystal's structure and ground state.", "In a crystal of molecules, the gap in r²SCAN+rVV10 was typically 35 to 45% narrower than by G₀W₀ in our tests."], "values": {"refractive_index_at_long_wavelengths": 1.75, "electronic_permittivity": 3.05, "refractive_index_at_589_nm": 1.78, "refractive_index_at_589_nm_by_polarisation": {"at 27° from a": 1.63, "along b": 1.82, "at 34° from c": 1.87}, "birefringence_at_long_wavelengths": 0.218, "birefringence_at_589_nm": 0.239, "abbe_number": 31, "onset_of_direct_absorption_at_1_per_μm_eV": 4.56, "onset_above_band_gap_eV": 0.67, "onset_of_direct_absorption_at_10_per_μm_eV": 4.98, "direct_absorption_at_589_nm_per_μm": 0, "efficiency_of_an_ideal_solar_cell_0.5_μm_thick_by_direct_absorption_percent": 0.0}, "structure": {"cell": {"a": 5.542, "b": 5.258, "c": 10.093, "beta": 97.02}, "sites": [["Pd", "2a", 0, 0, 0], ["N", "4e", 0.2388, 0.2288, 0.7231], ["H", "4e", 0.2614, 0.5994, 0.0415], ["H", "4e", 0.4236, 0.6672, 0.5942], ["O", "4e", 0.157, 0.0973, 0.283], ["O", "4e", 0.1898, 0.214, 0.5917], ["O", "4e", 0.3016, 0.7241, 0.5208], ["O", "4e", 0.3694, 0.0572, 0.7748]], "relaxed_in": "r²SCAN+rVV10", "starting_structure": "a calculated one from the Materials Project"}, "ground_state": {"method": "r²SCAN+rVV10", "program": "dft", "energy_above_hull_meV_per_atom": 5, "magnetic_order": "none"}, "notes_on_the_results": {"notes": ["Every transition is moved up by 1.78 eV, which makes the least direct gap 3.91 eV, as in HSE06. The band gap in HSE06 is 3.88 eV, and without phonons nothing is absorbed between the two.", "The transition across r²SCAN+rVV10's least direct gap, at the zone-boundary point k = (0.5, 0.5, −0.5), is forbidden or nearly so: its Kane energy 2|p|²/m is under 0.01 eV. No transition at that point up to 3.0 eV higher has a mean Kane energy of 1 eV.", "Direct absorption that is under 1 per μm, but can still matter in a thick piece, begins at the least direct gap of 3.91 eV.", "Some polarisation reaches 1 per μm at 4.51 eV, and at 4.93 eV all of them do, a spread of 0.42 eV. The first polarisation lies along b and the last at 33° from a, 90° apart.", "Up to 11 eV, the mean ε₂, smoothed by 0.1 eV, has 6 peaks, of which the lowest in energy and the most prominent are 2.8 at 5.4 eV, 2.5 at 5.9 eV, 5.7 at 7.8 eV and 1.9 at 9.8 eV."]}, "run_times": {"this_property": ["HSE06 single point with band energies (30 atoms, 36 k-points, bands at 5 k-points): 13 s on 16 vCPUs (AMD EPYC).", "r²SCAN+rVV10 single point with independent-particle optics (30 atoms, 60 k-points, 30-point k-mesh for the optics, 162 bands, k·p interpolation between the k-points): 33 s on 16 vCPUs (Intel Xeon).", "r²SCAN+rVV10 single point with independent-particle optics (30 atoms, 60 k-points, 1 k-point for the optics, 50 empty bands): 19 s on 16 vCPUs (Intel Xeon).", "Together these used 17 vCPU-minutes."]}}